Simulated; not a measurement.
{"formula": "BaNi2(AsO4)2", "space_group": "R-3", "property": "infrared spectrum", "method": {"name": "r²SCAN+U (U = 2.4 eV on Ni), from the harmonic vibrations at Γ and the Born charges, with those charges from Berry phases, and with the electronic permittivity in HSE06", "program": "dft", "known_error": "In our tests of r²SCAN on 200 measured infrared and Raman lines of 41 crystals, half of the frequencies were within 1.6% and nine in ten within 7%, soft ones worst, but no intensity was compared with a measurement; none of those tests was on a magnet."}, "notes": ["By symmetry, the optical modes are 6Ag + 6Eg, seen in Raman spectra alone; and 6Au + 6Eu, seen in infrared spectra alone.", "The magnetic order has less symmetry than the atoms, and the modes are averaged over its domains, so any splitting that it causes is left out.", "The lines are at their harmonic, transverse frequencies. Stability away from Γ wasn't calculated. Intensities are areas, averaged over directions and for a mole of the formula as it's written. A relative one has the largest as 100, and is null where symmetry forbids the line. Brackets give the direction of the field that is absorbed. Only the main shares of the kinetic energy are given. A line with no motion named may still stretch bonds.", "The remaining notes are on the crystal's structure and ground state.", "In our tests on oxides of divalent Mn or Ni, the gap in r²SCAN with a U was mostly too narrow, by up to 1.8 eV.", "r²SCAN+U can choose the wrong magnetic order, or give one to a crystal that really has none."], "caution": "Some of these results are doubtful; see the notes after them.", "values": {"infrared_active_lines": 12, "strongest_line_cm-1": 751, "its_intensity_km_per_mol": 2329, "total_intensity_km_per_mol": 6475, "highest_polar_longitudinal_frequency_cm-1": 908, "lines": [{"frequency_cm-1": 77, "symmetry": "Eu (⊥ c)", "relative_intensity": 4, "raman_active": false, "kinetic_energy": "Ba 73%"}, {"frequency_cm-1": 84, "symmetry": "Au (∥ c)", "relative_intensity": 6, "raman_active": false, "kinetic_energy": "Ba 73%"}, {"frequency_cm-1": 154, "symmetry": "Eg", "relative_intensity": null, "raman_active": true, "kinetic_energy": "As 57%, O 42%", "motion": "shifts AsO₄ groups"}, {"frequency_cm-1": 176, "symmetry": "Eu (⊥ c)", "relative_intensity": 13, "raman_active": false, "kinetic_energy": "O 87%", "motion": "turns AsO₄ groups"}, {"frequency_cm-1": 178, "symmetry": "Ag", "relative_intensity": null, "raman_active": true, "kinetic_energy": "Ni 90%"}, {"frequency_cm-1": 190, "symmetry": "Eg", "relative_intensity": null, "raman_active": true, "kinetic_energy": "O 68%, Ni 27%", "motion": "turns AsO₄ groups"}, {"frequency_cm-1": 201, "symmetry": "Ag", "relative_intensity": null, "raman_active": true, "kinetic_energy": "As 72%, O 28%", "motion": "shifts AsO₄ groups"}, {"frequency_cm-1": 265, "symmetry": "Eu (⊥ c)", "relative_intensity": 10, "raman_active": false, "kinetic_energy": "Ni 51%, O 31%, As 18%"}, {"frequency_cm-1": 267, "symmetry": "Au (∥ c)", "relative_intensity": 0, "raman_active": false, "kinetic_energy": "Ni 50%, As 37%"}, {"frequency_cm-1": 270, "symmetry": "Eg", "relative_intensity": null, "raman_active": true, "kinetic_energy": "Ni 61%, O 38%"}, {"frequency_cm-1": 373, "symmetry": "Eg", "relative_intensity": null, "raman_active": true, "kinetic_energy": "O 89%", "motion": "bends AsO₄ groups"}, {"frequency_cm-1": 376, "symmetry": "Au (∥ c)", "relative_intensity": 25, "raman_active": false, "kinetic_energy": "O 71%, Ni 22%", "motion": "bends AsO₄ groups"}, {"frequency_cm-1": 381, "symmetry": "Eu (⊥ c)", "relative_intensity": 9, "raman_active": false, "kinetic_energy": "O 81%, As 17%", "motion": "bends AsO₄ groups"}, {"frequency_cm-1": 393, "symmetry": "Ag", "relative_intensity": null, "raman_active": true, "kinetic_energy": "O 89%", "motion": "turns AsO₄ groups"}, {"frequency_cm-1": 438, "symmetry": "Au (∥ c)", "relative_intensity": 0, "raman_active": false, "kinetic_energy": "O 100%", "motion": "turns AsO₄ groups"}, {"frequency_cm-1": 444, "symmetry": "Ag", "relative_intensity": null, "raman_active": true, "kinetic_energy": "O 94%", "motion": "bends AsO₄ groups"}, {"frequency_cm-1": 450, "symmetry": "Eg", "relative_intensity": null, "raman_active": true, "kinetic_energy": "O 78%, As 19%", "motion": "bends AsO₄ groups"}, {"frequency_cm-1": 450, "symmetry": "Eu (⊥ c)", "relative_intensity": 57, "raman_active": false, "kinetic_energy": "O 85%", "motion": "bends AsO₄ groups"}, {"frequency_cm-1": 751, "symmetry": "Eu (⊥ c)", "relative_intensity": 100, "raman_active": false, "kinetic_energy": "O 83%, As 17%", "motion": "stretches As–O antisymmetrically"}, {"frequency_cm-1": 763, "symmetry": "Eg", "relative_intensity": null, "raman_active": true, "kinetic_energy": "O 85%, As 15%", "motion": "stretches As–O antisymmetrically"}, {"frequency_cm-1": 767, "symmetry": "Au (∥ c)", "relative_intensity": 30, "raman_active": false, "kinetic_energy": "O 92%", "motion": "stretches As–O"}, {"frequency_cm-1": 805, "symmetry": "Ag", "relative_intensity": null, "raman_active": true, "kinetic_energy": "O 99%", "motion": "stretches As–O symmetrically"}, {"frequency_cm-1": 862, "symmetry": "Au (∥ c)", "relative_intensity": 23, "raman_active": false, "kinetic_energy": "O 86%", "motion": "stretches As–O"}, {"frequency_cm-1": 904, "symmetry": "Ag", "relative_intensity": null, "raman_active": true, "kinetic_energy": "O 79%, As 21%", "motion": "stretches As–O antisymmetrically"}]}, "structure": {"cell": {"a": 4.961, "c": 23.681}, "sites": [["Ba", "3a", 0, 0, 0], ["Ni", "6c", 0, 0, 0.1688], ["As", "6c", 0, 0, 0.4268], ["O", "6c", 0, 0, 0.3566], ["O", "18f", 0.0099, 0.3341, 0.1157]], "relaxed_in": "r²SCAN+U (U = 2.4 eV on Ni)", "starting_structure": "a measured one from the Crystallography Open Database"}, "ground_state": {"method": "r²SCAN+U", "program": "dft", "energy_above_hull_meV_per_atom": 0, "magnetic_order": "antiferromagnetic"}, "notes_on_the_results": {"notes": ["The field's k-mesh was a little too coarse. So HSE06's response is corrected by half of the change that PBEsol+U shows from that mesh to a converged one, since HSE06's electronic permittivity changed by about that share in our tests. Uncorrected, the mean electronic permittivity is 3.32. In our tests HSE06's electronic permittivity was 5% below the measured one in MnO, and 7 to 25% below PBEsol+U's in four oxides.", "The Born charges, as means over directions and each element's atoms, are 2.76 for Ba, 2.11 for Ni, 3.51 for As and −1.75 for O."]}, "run_times": {"this_property": ["r²SCAN+U finite-difference Γ-point phonons with their ground state (26 atoms, 36 k-points, spin-polarised): 39 min on 16 vCPUs (AMD EPYC).", "r²SCAN+U single point with Berry-phase polarisation, 40 runs (26 atoms, 45 k-points, spin-polarised): 50 s to 4.1 min each on 16 vCPUs, summing to 70 min.", "HSE06 single point (26 atoms, 12 k-points, spin-polarised): 3.0 min on 16 vCPUs (AMD EPYC).", "HSE06 DFPT permittivity and Born charges with their ground state (26 atoms, 12 k-points, spin-polarised): 19 min on 32 vCPUs (AMD EPYC).", "PBEsol+U single point, 2 runs (26 atoms, spin-polarised): 10 s (36 k-points) and 81 s (128 k-points) on 16 vCPUs.", "PBEsol+U single point with band energies, 2 runs (26 atoms, 128 k-points, spin-polarised): 22 s (bands at 7 k-points) and 1.7 min (bands at 136 k-points) on 16 vCPUs.", "PBEsol+U DFPT permittivity and Born charges with their ground state, 2 runs (26 atoms, spin-polarised): 98 s (12 k-points) and 4.0 min (36 k-points, 96-point k-mesh for the field's response in a reduced basis) on 16 vCPUs (AMD EPYC).", "Together these used 43 vCPU-hours."]}}